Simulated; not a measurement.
{"formula": "Ti5Co4Au", "space_group": "P4/mmm", "property": "Bader charges", "method": {"name": "r²SCAN, with Bader's analysis of the density", "program": "our DFT code", "known_error": "In our tests on over 100 crystals, our DFT code's and VASP's mean charges of an element differed by 0.01 e in the median, and by about 0.3 e at most, in perchlorates, where our DFT code's match a calculation with all the electrons."}, "notes": ["A Bader charge is not an oxidation state: in a salt it's usually smaller, and in an alloy it also counts how the atoms share the space.", "Our own script averages the atoms' charges, and gives any maximum of the density on a bond between two like atoms of a non-metal or metalloid to those atoms.", "Electrons between the atoms, as in an electride, count as an atom's unless the density has a maximum there.", "The values leave out spin–orbit coupling.", "The remaining notes are on the crystal's structure and ground state.", "r²SCAN puts the magnetic metals Cr, Fe and Co too low in energy beside many of their compounds, so one that has been made can seem unstable, most of all where that element is among its competing phases.", "r²SCAN can give a metal moments that are too large, or that the real one lacks, and can choose the wrong order."], "caution": "The crystal's structure or ground state is in some doubt; see the notes after the results.", "structure": {"cell": {"a": 2.972, "c": 15.915}, "sites": [["Ti", "1a", 0, 0, 0], ["Ti", "2g", 0, 0, 0.1887], ["Ti", "2g", 0, 0, 0.3782], ["Co", "2h", 0.5, 0.5, 0.0938], ["Co", "2h", 0.5, 0.5, 0.2804], ["Au", "1d", 0.5, 0.5, 0.5]], "relaxed_in": "r²SCAN", "starting_structure": "a guess, made by putting other elements into a known structure and scaling its cell"}, "values": {"mean_charges_e": {"Ti": 1.31, "Co": -1.32, "Au": -1.26}, "mean_basin_volumes_Å3": {"Ti": 10.2, "Co": 16.8, "Au": 22.6}}, "ground_state": {"method": "r²SCAN", "program": "our DFT code", "energy_above_hull_meV_per_atom": 34, "magnetic_order": "ferromagnetic", "kind_of_order_is_decided_in_this_method": false}, "notes_on_the_results": {"notes": ["The remaining notes are on the crystal's structure and ground state.", "The magnetic order is undecided, since the lowest states are too close to rank with confidence."]}, "run_times": {"this_property": ["Our DFT code, r²SCAN single point with Bader charges (10 atoms, 676 k-points, spin-polarised): 30 s on 16 vCPUs (AMD EPYC)."]}}